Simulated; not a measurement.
{"formula": "CuTeSe4", "space_group": "P2/c", "property": "electric field gradients and quadrupole couplings", "method": {"name": "r²SCAN+rVV10", "program": "dft", "known_error": "In our tests on 74 crystals, 83 quadrupole couplings of various elements lay typically 10% from the measured ones, and within 25% four times in five, though small ones can be far off."}, "notes": ["The gradients are for atoms at rest. Vzz is the tensor's principal value of largest size. A coupling is the size of eQVzz/h, for the isotope's tabulated quadrupole moment Q (Stone, IAEA, INDC(NDS)-0833, 2021). A site's number counts its element's sites in the structure's order.", "Spin–orbit coupling is left out, which can move the gradients at and beside Te. In our tests it moved some heavy elements' by next to nothing, and Bi's in Bi₂Se₃ by over half."], "caution": "Some of these results are doubtful; see the notes after them.", "values": {"sites": {"Cu": {"Vzz_1e21_V_per_m2": 3.51, "asymmetry": 0.32, "Vzz_axis": "at 48° to its shortest bond (to Se)", "isotope": "63Cu", "quadrupole_coupling_size_MHz": 18.7, "highest_NQR_line_MHz": 9.5}, "Te": {"Vzz_1e21_V_per_m2": -71.2, "asymmetry": 0.12}, "Se1": {"Vzz_1e21_V_per_m2": 38.2, "asymmetry": 0.66}, "Se2": {"Vzz_1e21_V_per_m2": 38.3, "asymmetry": 0.53}}}, "structure": {"cell": {"a": 5.216, "b": 7.686, "c": 8.012, "beta": 108.9}, "sites": [["Cu", "2e", 0, 0.2449, 0.25], ["Te", "2f", 0.5, 0.7122, 0.25], ["Se", "4g", 0.1964, 0.4235, 0.0806], ["Se", "4g", 0.2141, 0.0467, 0.4859]], "relaxed_in": "r²SCAN+rVV10", "starting_structure": "a calculated one from the Alexandria database"}, "ground_state": {"method": "r²SCAN+rVV10", "program": "dft", "energy_above_hull_meV_per_atom": 120, "magnetic_order": "none"}, "notes_on_the_results": {"notes": ["By Löwdin's projections, Cu's d orbitals hold 9.72 electrons, and dxy + dx²−y² − (dxz + dyz)/2 − dz² is −0.02, with z along the axis of Vzz. These counts move charge from anions to cations, so they compare only between sites with like neighbours, and to about 0.03 electron. A positive imbalance makes Vzz more positive, but uneven p orbitals, which aren't counted, often outweigh it.", "At Te, Se1 and Se2, a coarser mesh of k-points may change the gradient by up to a quarter, or by 0.04 × 10²¹ V/m² where it is small."]}, "run_times": {"this_property": ["r²SCAN+rVV10 single point with electric field gradients, 2 runs (12 atoms): 22 s (300 k-points) and 35 s (648 k-points) on 16 vCPUs (AMD EPYC).", "r²SCAN+rVV10 single point (12 atoms, 300 k-points): 32 s on 16 vCPUs (AMD EPYC).", "Together these used 24 vCPU-minutes."]}}